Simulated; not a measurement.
{"formula": "Li2CaGeO4", "space_group": "I-42m", "property": "relaxed structure and formation energy", "method": {"name": "r²SCAN", "program": "dft", "known_error": "On oxides and halides in our tests, it missed measured formation enthalpies by 0.07 eV per atom and volumes by 1% on average. Its competing phases and elements may have used one too. Put on one zero, their energies agreed within 0.13 meV per atom in nine of ten, but about one magnetic run in fifty ended in another state."}, "notes": ["A learned potential took the relaxation's first steps, and DFT finished it. No distortion of lower symmetry was looked for, except any that an order of spins or orbitals brings, so the crystal may be unstable against one.", "The hull is built from a list of measured and predicted phases of these elements, in the same method. Most of those were relaxed by a learned potential and then loosely by DFT, which in a few left the potential's cell as it was.", "The formation energy is relative to bcc Li, fcc Ca, diamond Ge and O₂ molecules.", "Our list of phases has no other structure of this formula, so none was compared.", "The gap in r²SCAN is typically 20 to 30% too narrow, by our tests."], "values": {"formation_energy_eV_per_atom": -2.45, "energy_above_hull_meV_per_atom": 0, "cohesive_energy_eV_per_atom": 5.01, "band_gap_eV": 5.09, "gap_is_direct": false, "least_direct_gap_eV": 5.21, "density_g_per_cm3": 3.66, "volume_Å3_per_atom": 10.8, "magnetic_order": "none", "dimensions_of_bonding": 3, "is_polar": false, "nearest_neighbours_Å": {"Ge–O": 1.76, "Li–O": 1.96, "Ca–O": 2.37}, "neighbours": {"Li": "4 O at 1.96 Å [LiO₄, with angles of 97 and 140°]", "Ca": "8 O (4 at 2.37 and 4 at 2.73 Å) [distorted CaO₈ triangular dodecahedron]", "Ge": "4 O at 1.76 Å [GeO₄ tetrahedron]", "O": "1 Ge at 1.76 Å, 2 Li at 1.96 Å and 2 Ca at 2.37 and 2.73 Å"}, "shortest_distances_of_other_pairs_Å": {"Li–Ca": 3.05, "Li–Ge": 3.05, "Li–Li": 3.29, "Ca–Ge": 3.29}, "lowest_mixture_of_other_formulas": [{"formula": "Li4GeO4", "space_group": "Cmcm", "share_of_atoms": 0.562, "formation_energy_eV_per_atom": -2.148, "structure_is_from": "the Materials Project"}, {"formula": "Ca2GeO4", "space_group": "Pnma", "share_of_atoms": 0.438, "formation_energy_eV_per_atom": -2.803, "structure_is_from": "the Materials Project"}], "energy_above_that_mixture_meV_per_atom": -15}, "measured": ["Measured at an unlisted temperature: a = 5.141 Å and c = 6.595 Å (Gard and West, Journal of Solid State Chemistry 7, 422, 1973; COD 1529969). The relaxed volume is 0.8% smaller. In the measured cell, the relaxed fractional coordinates put every atom within 0.03 Å of its measured place.", "Measured: volume 10.89 Å³/atom (diffraction)."], "structure": {"cell": {"a": 5.124, "c": 6.583}, "sites": [["Li", "4d", 0, 0.5, 0.25], ["Ca", "2a", 0, 0, 0], ["Ge", "2b", 0, 0, 0.5], ["O", "8i", 0.2019, 0.2019, 0.3508]], "relaxed_in": "r²SCAN", "before_relaxation": {"source": "a measured one from the Crystallography Open Database", "space_group": "I-42m", "cell": {"a": 5.141, "c": 6.595}, "sites": [["Li", "4d", 0, 0.5, 0.25], ["Ca", "2a", 0, 0, 0], ["Ge", "2b", 0, 0, 0.5], ["O", "8i", 0.199, 0.199, 0.351]]}}, "notes_on_the_results": {"notes": ["Through its 4 O, Li shares edges with 4 Ca, and corners with 4 Li (Li–O–Li 135°) and 4 Ge. Through its 8 O, Ca shares edges with 8 Li and 2 Ge, and corners with 8 Ca and 4 Ge. Through its 4 O, Ge shares edges with 2 Ca, and corners with 8 Li and 4 Ca.", "The relaxed crystal is itself among the listed phases, one from the Materials Project, and the Materials Project or the COD lists a sample in its space group.", "No moments survive from a start with parallel spins.", "The band gap is indirect, from the zone-boundary point k = (0, 0, 1) to Γ. The least direct gap lies at Γ. Here k is in the reciprocal axes of the conventional cell."]}, "run_times": {"relaxation_and_ground_state": ["r²SCAN single point, 2 runs (8 atoms): 6 s (432 k-points) and 7 s (5×5×5 k-mesh, spin-polarised) on 4 vCPUs (AMD EPYC).", "r²SCAN relaxation (8 atoms, 5×5×5 k-mesh, 5 steps): 7 s on 4 vCPUs (AMD EPYC).", "r²SCAN single point with band energies, 2 runs (8 atoms, 5×5×5 k-mesh): 5 s (bands at 6 k-points) and 7 s (bands at 66 k-points) on 4 vCPUs (AMD EPYC).", "Together these used 2.1 vCPU-minutes."]}}